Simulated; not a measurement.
{"conductor": "CoSi2 (fluorite)", "space_group": "Fm-3m (225)", "shape": "a free-standing (110) film", "atoms_in_the_bare_cut's_repeat": "Co6Si12", "cover_on_the_upper_face": "F", "nominal_thickness_nm_at_r²SCAN's_lattice": 1.13, "series": ["The (110) films of CoSi2 (fluorite), with F on the upper face", "Covers on the 1.13 nm (110) film of CoSi2 (fluorite)"], "about": "The ballistic conductance counts the channels that are open along the current, with the atoms at rest. It's the most that this perfect periodic structure could pass, with ideal contacts, and isn't a resistivity: a real line conducts far less once it's longer than a mean free path, and roughness can scatter its surface's states most.", "method": "Plane-wave PAW DFT in VASP, in r²SCAN, PBEsol and RPBE, at 450 eV, with the datasets F, Si and Co, about 13 Å of vacuum and no dipole correction. The structure is r²SCAN's, and in PBEsol and RPBE it's scaled evenly to that method's own bulk volume, without being relaxed again. The self-consistent run, which gives the work function, has a Gaussian smearing of 0.06 eV, and k-points that span 60 Å or more. In its fixed potential we took the bands and their slopes at 900 k-points in r²SCAN, on a mesh that is 3 times as fine near the Fermi level. Our own script then continued each level linearly across its cell of that mesh, found the chemical potential at 300 K, and averaged the number of open channels over the electrons' energies. The bulk's values are calculated likewise, along the same direction. The nominal thickness is that of a layer that holds the conductor's atoms at the bulk's mean volume for an atom. The adsorption energy is over the bare film and half of a molecule of F2, at 0 K and with no zero-point energy, so a negative one binds. 1 fΩ m² is 10⁻¹⁵ Ω m², and one quantum is 77.5 µS.", "structure_found_by": "It's a flat cut through the crystal. It keeps r²SCAN's bulk lattice along its plane, in the shortest repeat. PBEsol relaxed all its atoms, both as cut and from a shaken start with no symmetry. The shaken one ended no lower, to within 7 meV, so r²SCAN then relaxed the other. Longer repeats and other packings weren't searched, so it needn't be the lowest form, and a real film might reconstruct or break up. One F atom in each repeat was then set on the upper face at 6 places in turn, and the whole film was shaken and relaxed in PBEsol. Those ended up to 1.33 eV apart, and r²SCAN relaxed the lowest, in any symmetry that it nearly had and that cost it no energy. It did the same for the next that was over 0.02 eV higher, and this is the lower of the two. Other coverages, other orders and starts beneath the face weren't tried. The cover has one atom in each repeat of the bare film, or 5.0 per nm². It's perfectly ordered, so it changes the bands but scatters nothing. Its atoms lie 3.8 Å apart, in rows that are 5.3 Å apart and run at 0° to [1-10] and 90° to [001]. r²SCAN's relaxation has 0.1 eV of smearing, and k-points that span 40 Å or more. With those it also tried a start with parallel moments and one with mixed signs. No moment of 0.1 μB stayed that lowers the cell by 3 meV, so the final runs start with no spin.", "tests": "Our sums gave free electrons' exact conductance within 1% in one, two and three dimensions, but they can miscount at a node or a small gap, usually upwards, unless the mesh there is very fine. Several metals' bulk conductances are within about 1% of those that a second code, our DFT code, gave by another method, and CoSi's and CuAl2's within 3%. A finer mesh moved most tested bulks' by at most about 1%. In seven films, of Cu, Ru, Mo, NiAl, MoP, CoSi and NbAs, a cutoff of 600 eV, 5 Å more vacuum, denser k-points or a finer mesh for the bands moved r²SCAN's conductance by at most 1.1%, its excess energy by 0.4% and its work function by 0.03 eV (0.7%). ", "lab_check": "The conductance hasn't been checked against measurements. The work functions missed our check, on 24 clean faces of ten elements, in films of 1.5 nm or more, against Derry, Kern and Worth's recommended values (as arXiv:1902.07811 quotes them). On average r²SCAN's were 0.28 eV (5.9%) off, PBEsol's 0.20 eV (4.2%) and RPBE's 0.41 eV (8.7%), mostly too low, where our mark was 5%. Their changes between faces were 38 to 43% off, against a mark of 35%, though about 89% had the right sign.", "results": {"r²SCAN": {"ballistic_conductance_along": {"[1-10]": {"in_quanta_of_2e2_over_h_per_nm_of_width": 8.4, "per_area_of_the_cross_section_per_fOhm_m2": 0.578, "the_bulk's_per_fOhm_m2": 0.799, "over_the_bulk's": 0.723, "over_the_bare_film's": 0.899, "quanta_with_the_chemical_potential_shifted_by_eV": {"-0.2": 8.44, "-0.1": 8.12, "+0.1": 8.71, "+0.2": 8.26}, "conductivity_over_the_bulk's_if_all_states_had_one_lifetime": 0.508}, "[001]": {"in_quanta_of_2e2_over_h_per_nm_of_width": 5.45, "per_area_of_the_cross_section_per_fOhm_m2": 0.375, "the_bulk's_per_fOhm_m2": 0.793, "over_the_bulk's": 0.473, "over_the_bare_film's": 0.995, "quanta_with_the_chemical_potential_shifted_by_eV": {"-0.2": 4.72, "-0.1": 4.5, "+0.1": 6.1, "+0.2": 5.29}, "conductivity_over_the_bulk's_if_all_states_had_one_lifetime": 0.178}}, "density_of_states_at_the_chemical_potential_per_eV_and_atom_of_the_conductor": 0.413, "the_bulk's_density_of_states": 0.32, "mean_of_the_two_faces'_work_functions_eV": 5.26, "adsorption_energy_eV_per_atom": -3.87}, "PBEsol": {"lengths_scaled_by": 0.9999, "ballistic_conductance_along": {"[1-10]": {"in_quanta_of_2e2_over_h_per_nm_of_width": 8.26, "per_area_of_the_cross_section_per_fOhm_m2": 0.568, "the_bulk's_per_fOhm_m2": 0.804, "over_the_bulk's": 0.707, "over_the_bare_film's": 0.87, "quanta_with_the_chemical_potential_shifted_by_eV": {"-0.2": 8.79, "-0.1": 8.23, "+0.1": 8.6, "+0.2": 8.2}, "conductivity_over_the_bulk's_if_all_states_had_one_lifetime": 0.483}, "[001]": {"in_quanta_of_2e2_over_h_per_nm_of_width": 5.67, "per_area_of_the_cross_section_per_fOhm_m2": 0.39, "the_bulk's_per_fOhm_m2": 0.806, "over_the_bulk's": 0.484, "over_the_bare_film's": 1.01, "quanta_with_the_chemical_potential_shifted_by_eV": {"-0.2": 5.33, "-0.1": 5.06, "+0.1": 5.53, "+0.2": 5.04}, "conductivity_over_the_bulk's_if_all_states_had_one_lifetime": 0.192}}, "density_of_states_at_the_chemical_potential_per_eV_and_atom_of_the_conductor": 0.417, "the_bulk's_density_of_states": 0.337, "mean_of_the_two_faces'_work_functions_eV": 5.25, "adsorption_energy_eV_per_atom": -3.71}, "RPBE": {"lengths_scaled_by": 1.0134, "ballistic_conductance_along": {"[1-10]": {"in_quanta_of_2e2_over_h_per_nm_of_width": 8.14, "per_area_of_the_cross_section_per_fOhm_m2": 0.552, "the_bulk's_per_fOhm_m2": 0.783, "over_the_bulk's": 0.705, "over_the_bare_film's": 0.872, "quanta_with_the_chemical_potential_shifted_by_eV": {"-0.2": 8.59, "-0.1": 8.13, "+0.1": 8.45, "+0.2": 8.05}, "conductivity_over_the_bulk's_if_all_states_had_one_lifetime": 0.492}, "[001]": {"in_quanta_of_2e2_over_h_per_nm_of_width": 5.54, "per_area_of_the_cross_section_per_fOhm_m2": 0.376, "the_bulk's_per_fOhm_m2": 0.787, "over_the_bulk's": 0.477, "over_the_bare_film's": 1.02, "quanta_with_the_chemical_potential_shifted_by_eV": {"-0.2": 5.2, "-0.1": 4.81, "+0.1": 5.43, "+0.2": 5.02}, "conductivity_over_the_bulk's_if_all_states_had_one_lifetime": 0.187}}, "density_of_states_at_the_chemical_potential_per_eV_and_atom_of_the_conductor": 0.446, "the_bulk's_density_of_states": 0.354, "mean_of_the_two_faces'_work_functions_eV": 5.08, "adsorption_energy_eV_per_atom": -3.49}}, "agreement_on_the_conductance_per_area": {"[1-10]": {"range_across_methods_as_percent_of_their_mean": 5, "it_is": "below the bulk's in every method"}, "[001]": {"range_across_methods_as_percent_of_their_mean": 4, "it_is": "below the bulk's in every method"}}, "inside_the_film": {"about": "In r²SCAN. The shares of the conductance along [1-10] weigh each state by its projections on the atoms' spheres, which favour d orbitals.", "layers": 6, "spacings_of_the_top_layers_in_the_bulk_and_here_A": [[1.878, 1.777], [1.878, 1.882], [1.878, 1.87]], "the_cover": {"atoms_per_nm2": 5.0, "height_over_the_conductor's_highest_atom_A": 1.52, "bonds_within_1.25_times_its_shortest_A": {"Si": [1.64]}, "percent_of_the_conductance": 0.8}, "percent_of_the_conductance_by_layer_from_the_top": [["CoSi2", 18.1], ["CoSi2", 14.7], ["CoSi2", 14.4], ["CoSi2", 14.9], ["CoSi2", 14.8], ["CoSi2", 22.3]]}, "structure_in_r²SCAN": {"repeat_A": [[3.757, 0.0, 0.0], [0.0, 5.3132, 0.0]], "currents'_directions": {"[1-10]": [1.0, 0.0, 0.0], "[001]": [0.0, 1.0, 0.0]}, "atoms_A": [["Si", 0.003, 3.978, 7.588], ["Si", 0.003, 1.327, 7.592], ["Co", 1.882, 2.653, 7.499], ["Si", 1.882, 1.332, 9.377], ["Si", 1.882, 3.967, 9.381], ["Co", 0.003, -0.008, 9.424], ["Si", 0.003, 3.964, 11.285], ["Si", 0.003, 1.329, 11.292], ["Co", 1.882, 2.647, 11.269], ["Si", 1.882, 1.314, 13.154], ["Si", 1.882, 3.972, 13.145], ["Co", 0.003, -0.008, 13.156], ["Si", 0.003, 3.937, 14.986], ["Si", 0.003, 1.313, 15.057], ["Co", 1.882, 2.637, 15.06], ["Si", 1.882, 1.214, 16.798], ["Si", 1.882, 4.037, 16.818], ["Co", 0.003, -0.119, 16.817], ["F", 1.882, 1.783, 18.337]]}, "run_times": ["r²SCAN relaxation of a bulk crystal, in VASP, 2 runs (3 atoms): 20 to 49 s each on 16 vCPUs (AMD EPYC).", "r²SCAN bands of a bulk crystal, in VASP (3 atoms): 301 s on 32 vCPUs (AMD EPYC).", "PBEsol relaxation of a bulk crystal, in VASP, 2 runs (3 atoms): 12 to 26 s each on 16 vCPUs (AMD EPYC).", "PBEsol bands of a bulk crystal, in VASP (3 atoms): 138 s on 32 vCPUs (AMD EPYC).", "RPBE relaxation of a bulk crystal, in VASP, 2 runs (3 atoms): 9 to 20 s each on 16 vCPUs (AMD EPYC).", "RPBE bands of a bulk crystal, in VASP (3 atoms): 169 s on 32 vCPUs (AMD EPYC).", "PBEsol relaxation of a film, in VASP, 10 runs (18 to 19 atoms): 135 to 1,071 s each on 16 vCPUs (AMD EPYC, Intel Xeon).", "r²SCAN relaxation of a film, in VASP, 3 runs (18 to 19 atoms): 855 to 1,281 s each on 16 vCPUs (AMD EPYC, Intel Xeon).", "r²SCAN single point of a film, in VASP, 7 runs (18 to 19 atoms): 642 to 1,441 s each on 16 vCPUs (AMD EPYC, Intel Xeon).", "r²SCAN bands of a film, in VASP, 2 runs (18 to 19 atoms): 6,705 to 8,011 s each on 16 vCPUs (AMD EPYC, Intel Xeon).", "r²SCAN single point of a bulk crystal, in VASP (3 atoms): 218 s on 16 vCPUs (AMD EPYC).", "PBEsol bands of a film, in VASP, 2 runs (18 to 19 atoms): 4,171 to 4,357 s each on 16 vCPUs (AMD EPYC, Intel Xeon).", "PBEsol single point of a bulk crystal, in VASP (3 atoms): 67 s on 16 vCPUs (AMD EPYC).", "RPBE bands of a film, in VASP, 2 runs (18 to 19 atoms): 4,242 to 4,336 s each on 16 vCPUs (Intel Xeon).", "RPBE single point of a bulk crystal, in VASP (3 atoms): 69 s on 16 vCPUs (AMD EPYC).", "PBEsol relaxation of a film, in VASP, which ended unfinished, 3 runs (19 atoms): 2,283 to 2,734 s each on 16 vCPUs (AMD EPYC).", "r²SCAN relaxation of a molecule, in VASP, 2 runs (2 atoms): 22 to 31 s each on 16 vCPUs (AMD EPYC).", "r²SCAN single point of a molecule, in VASP (2 atoms): 42 s on 16 vCPUs (AMD EPYC).", "PBEsol single point of a film, in VASP (18 atoms): 315 s on 16 vCPUs (AMD EPYC).", "PBEsol relaxation of a molecule, in VASP, 2 runs (2 atoms): 6 to 47 s each on 16 vCPUs (AMD EPYC).", "PBEsol single point of a molecule, in VASP (2 atoms): 12 s on 16 vCPUs (AMD EPYC).", "RPBE single point of a film, in VASP (18 atoms): 236 s on 16 vCPUs (Intel Xeon).", "RPBE relaxation of a molecule, in VASP, 2 runs (2 atoms): 8 to 17 s each on 16 vCPUs (AMD EPYC).", "RPBE single point of a molecule, in VASP (2 atoms): 12 s on 16 vCPUs (AMD EPYC)."]}